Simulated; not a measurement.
{"property": "binding of a point defect to a dislocation", "host": "AlSb", "host_structure": "zinc-blende", "dislocation": "30° Shockley partial", "burgers_vector": "1/6⟨112⟩, 2.52 Å long", "line": "⟨110⟩", "glide_plane": "{111}", "core": "Sb core", "form": "glide set, with its core atoms paired along the line", "defect": "Ga in place of Al", "series": ["Substitutes for Al, and its vacancy, at the 30° Shockley partial (Sb core) in AlSb, by defect", "Ga in place of Al at the dislocations of AlSb, by dislocation"], "definition": "The defect's energy in the perfect crystal less that at its best place found at the core, each over the same cell without it, so that a positive value means attraction. The defect is defined by the atoms added and removed, and may take any shape. The main value has the Fermi level at the middle of each method's own gap, and on each side the charge that HSE06 makes stable there, among those found. The cores' own bands keep their filling.", "cell": "A periodic cell of 576 atoms, 17.5 Å long along the line, has two straight dislocations of opposite sign, joined by a ribbon of intrinsic stacking fault. Each lies 21 Å from the nearest other, and the cell was strained to cancel its mean stress, except along the line. The two cores are chemically unlike, and can carry opposite charges, which shifts each one's electrostatic potential. One dislocation takes the defect.", "method": "Plane-wave PAW DFT in our DFT code, at 0 K, with no vibrations or spin–orbit coupling. Every run has a cutoff of 330 eV (the middle of its fade, and below the program's default for many elements), with our DFT code's larger frozen core for Sb, and Gaussian smearing of 0.01 eV. r²SCAN relaxed the structures, at its own lattice. The values in HSE06 and a dielectric-dependent r²SCAN hybrid (9.7% exact exchange, which is 1/ε∞ in r²SCAN) are single points on those. Each supercell's energy follows our DFT code's search for lower electronic states, magnetic ones included. The reference is a perfect supercell of 576 atoms with the same length along the line. Forces are under 0.02 eV/Å, at the k-point (¼, ¼, ¼). Charged cells have Kumagai and Oba's correction, with r²SCAN's static permittivity (a mean of 11.6), and the two cells are aligned by the potential at the atoms farthest from the cores. A charge counts only where our own test finds its carriers bound to the defect, and not spread through the cell or along a core. A carrier that only a hybrid's own relaxation would trap is missed.", "search": "At the core the learned potential PET-MAD made 68 relaxations, from unlike sites and from random leaps. At each charge of the main search another learned potential relaxed 48 starts. DFT relaxed 25 structures: the lowest of those and some sites picked for their strain or bonding, and at other charges its own lowest and some with a bond opened. The perfect crystal was searched likewise, with 5 in DFT.", "known_errors": "This kind of calculation missed its small check against measurements. In Si, r²SCAN binds neutral O 44% and neutral B 90% more strongly than measured, and neutral Au 53% more weakly, though measurements average over sites. A weaker check of sites, mostly against images of nitride alloys, passed with 9 of 10: in eight cases in GaN, AlN and diamond (four from one experiment) r²SCAN puts the solute on the observed side of the core, as its size alone would, and in GaN it picks the dislocation that gathers more Al, but not the one that gathers more Mg. Binding energies in other hosts, and the charge levels, are unchecked. In 15 repeats, a cell with 1.8 times the atoms changed r²SCAN's binding by 0.025 eV (3%) on average, and by up to 0.08 eV (20%) for a charged dopant in GaAs. In 5, a longer line changed it by 0.016 eV (1%) on average. In 29 random cases, two searches from different seeds, one twice as wide and neither with exchanges of atoms, gave main values within 0.05 eV in 25. For a vacancy and an interstitial in SiC they differed by 0.6 and 0.7 eV (19 and 66%). In 6 cases the energy at some charge differed by over 0.1 eV, so the other charges and the levels are less sure. On 67 bindings in 14 semiconductors, r²SCAN in VASP differed by 0.024 eV (2%) on average, and at most by 0.18 eV (43%), for Cu in InP. That leaves out five in which VASP ended in another spin state, and those in which it gave no value. In 58 tests of r²SCAN, PBEsol and RPBE on small cells, these settings gave forces within 0.5% of those at 600 eV with the default cores.", "charge": {"at_the_core": 0, "in_the_perfect_crystal": 0}, "binding_energy_eV": {"r²SCAN": 0.03, "HSE06": 0.02, "dielectric-dependent r²SCAN hybrid": 0.03}, "agreement": "At least one is within 0.03 eV of zero, so the sign is unsure. They span 0.01 eV, or 37% of their mean size.", "by_charge": {"+2": {"r²SCAN at the core": "leaves holes in a band", "r²SCAN in the perfect crystal": "leaves holes in a band"}, "0": {"r²SCAN at the core": "4 Sb at 2.62–2.69 Å, 0.0 μB", "r²SCAN in the perfect crystal": "4 Sb at 2.67 Å, 0.0 μB", "binding_eV": {"r²SCAN": 0.03, "HSE06": 0.02}}, "−1": {"r²SCAN at the core": "4 Sb at 2.62–2.69 Å, 1.0 μB, but not stable while the clean core is neutral, so the core itself may hold these carriers", "r²SCAN in the perfect crystal": "leaves electrons in a band"}, "−2": {"r²SCAN at the core": "4 Sb at 2.62–2.69 Å, 0.0 μB, but not stable while the clean core is neutral, so the core itself may hold these carriers", "r²SCAN in the perfect crystal": "3 Sb + 3 Al at 2.73–3.02 Å, 0.0 μB, and metastable, as freeing carriers to a band gains 0.71 eV"}}, "charge_levels": {"about": "Transitions between the charges that count, in eV above the perfect crystal's valence edge, so with no shallow, hydrogen-like ones. HSE06 has only the charges that r²SCAN makes stable, or nearly so, in or near its gap, at the core or in the crystal. The core's are given only within the window in which the clean core stays neutral, as judged by the clean array's bands and by opening a bond to trap two carriers.", "r²SCAN": {"crystal's_gap": 1.52, "in_the_perfect_crystal": "none found", "window": [0.14, 0.78], "at_the_core": "none found", "binding_eV_with_the_Fermi_level_at_the_window's_ends": [0.03, 0.03]}, "HSE06": {"crystal's_gap": 1.79, "in_the_perfect_crystal": "none found", "window": [0.14, 1.01], "at_the_core": "none found", "binding_eV_with_the_Fermi_level_at_the_window's_ends": [0.02, 0.02]}}, "by_place": {"about": "r²SCAN's binding at each unlike place that it relaxed, with the charge 0 there and in the perfect crystal.", "columns": ["x from the core's middle (Å)", "y", "the clean site's volume (% over the crystal's)", "nearest atoms", "binding (eV)"], "rows": [[-0.2, -3.7, -0.3, "4 Sb at 2.62–2.69 Å", 0.03], [-0.1, -3.7, 0.1, "4 Sb at 2.65–2.67 Å", 0.03], [2.3, 0.0, -0.9, "4 Sb at 2.64–2.69 Å", 0.02], [-2.5, 0.1, -0.3, "4 Sb at 2.63–2.70 Å", 0.02], [1.2, -7.3, -2.6, "4 Sb at 2.62–2.65 Å", 0.01], [-9.6, 10.8, 0.1, "4 Sb at 2.67 Å", 0.0, "between the dislocations"], [2.1, 0.0, 7.0, "4 Sb at 2.68–2.73 Å", -0.01]]}, "structures_in_r²SCAN": {"about": "Of the main states. Atoms are given in Å from the guest, with z along the line, and at the core y normal to {111}. The crystal's nearest neighbours are 2.68 Å apart. A Löwdin charge depends on its basis, and suits only a comparison of the two places.", "clean_core": {"period_ang": 8.74, "in_8.74_ang_of_line": {"rings_of_3_4_5_or_7_atoms": {"5": 3}, "atoms_without_their_four_usual_neighbours": {"Sb bonded to 3 Al and 1 Sb": 2}}, "shortest_and_longest_bonds_ang": {"Al–Sb": [2.63, 2.77], "Sb–Sb": [2.93, 2.93]}, "least_and_greatest_bond_angle_deg": [92, 124]}, "at_the_core": {"ang_from_the_core's_middle": 3.7, "side": "the extra half-plane's (compressed)", "clean_site's_Voronoi_volume_percent_over_the_crystal's": -0.3, "clean_site's_neighbours": {"Sb": 4}, "electron's_potential_energy_at_the_clean_site_over_the_far_atoms'_eV": -0.1, "nearest_atoms": "4 Sb at 2.62–2.69 Å", "ang_off_its_site": 0.01, "host_atoms_that_moved_over_0.3_bonds": 0, "Lowdin_charge_e": -0.18, "moment_added_to_the_cell_muB": 0.0, "atoms": ["Ga 0.00 0.00 0.00", "Sb 1.34 -0.95 2.04", "Sb -2.50 -0.82 0.11", "Sb 0.00 2.61 0.60", "Sb 1.21 -0.71 -2.30", "Al 0.03 0.00 4.16", "Al 3.77 0.12 1.83", "Al -3.66 0.13 -2.07", "Al -2.50 -3.48 0.02", "Al 1.25 -3.41 -2.32", "Al 1.31 -3.58 2.03", "Al 2.29 3.71 -0.40", "Al -3.72 0.14 2.31", "Sb 0.06 2.62 3.53", "Al -2.37 3.77 0.35", "Al 3.72 0.15 -2.52", "Al 0.03 0.01 -4.57"]}, "in_the_perfect_crystal": {"nearest_atoms": "4 Sb at 2.67 Å", "ang_off_its_site": 0.0, "host_atoms_that_moved_over_0.3_bonds": 0, "Lowdin_charge_e": -0.16, "moment_added_to_the_cell_muB": 0.0, "relaxation_volume_from_the_cell's_pressure_ang3": -1.2, "atoms": ["Ga 0.00 0.00 0.00", "Sb 0.00 2.67 0.00", "Sb 1.26 -0.89 2.18", "Sb 1.26 -0.89 -2.18", "Sb -2.51 -0.89 0.00", "Al 3.78 0.00 2.18", "Al 2.52 3.56 0.00", "Al 3.78 0.00 -2.18", "Al -1.26 3.56 2.18", "Al -3.78 0.00 2.18", "Al 0.00 0.00 4.36", "Al -1.26 3.56 -2.18", "Al 1.26 -3.57 2.18", "Al 1.26 -3.57 -2.18", "Al 0.00 0.00 -4.37", "Al -3.78 0.00 -2.18", "Al -2.52 -3.57 0.00"]}}, "run_times": ["r²SCAN relaxation of the host alone in the dipole's cell, with a search for lower electronic states, in our DFT code (576 atoms): 37 s on one H100.", "a search of a defect's sites and shapes, with the learned potential PET-MAD, 2 runs (576 atoms): 171 to 280 s each on 16 vCPUs (AMD EPYC).", "r²SCAN relaxation of the defect in the dipole's cell, with a search for lower electronic states, in our DFT code, 25 runs (576 atoms): 33 to 99 s each on one H100.", "relaxations with a learned potential, and not DFT, 8 runs (576 atoms): 2 to 10 s each on one shared H100.", "r²SCAN relaxation of the host after the guest has left, in the dipole's cell, with a search for lower electronic states, in our DFT code, 2 runs (576 atoms): 43 to 58 s each on one H100.", "HSE06 single point of the defect in the dipole's cell, with a search for lower electronic states, in our DFT code, 3 runs (576 atoms): 67 to 69 s each on one H100.", "HSE06 single point of the host alone in the dipole's cell, with a search for lower electronic states, in our DFT code (576 atoms): 66 s on one H100.", "r²SCAN relaxation of carriers that the clean core traps, in the dipole's cell, with a search for lower electronic states, in our DFT code, 2 runs (576 atoms): 40 to 42 s each on one H100.", "HSE06 single point of carriers that the clean core traps, in the dipole's cell, with a search for lower electronic states, in our DFT code (576 atoms): 70 s on one H100.", "dielectric-dependent r²SCAN hybrid single point of the defect in the dipole's cell, with a search for lower electronic states, in our DFT code (576 atoms): 95 s on one H100.", "dielectric-dependent r²SCAN hybrid single point of the host alone in the dipole's cell, with a search for lower electronic states, in our DFT code (576 atoms): 89 s on one H100.", "r²SCAN relaxation of the host alone in the perfect supercell, with a search for lower electronic states, in our DFT code (576 atoms): 31 s on one H100.", "r²SCAN relaxation of the defect in the perfect supercell, with a search for lower electronic states, in our DFT code, 5 runs (576 atoms): 35 to 71 s each on one H100.", "HSE06 single point of the defect in the perfect supercell, with a search for lower electronic states, in our DFT code (576 atoms): 65 s on one H100.", "HSE06 single point of the host alone in the perfect supercell, with a search for lower electronic states, in our DFT code (576 atoms): 67 s on one H100.", "dielectric-dependent r²SCAN hybrid single point of the defect in the perfect supercell, with a search for lower electronic states, in our DFT code (576 atoms): 96 s on one H100.", "dielectric-dependent r²SCAN hybrid single point of the host alone in the perfect supercell, with a search for lower electronic states, in our DFT code (576 atoms): 93 s on one H100."]}